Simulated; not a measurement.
{"formula": "NbNi12Si3", "space_group": "P4/mmm", "property": "electric field gradients and quadrupole couplings", "method": {"name": "r²SCAN", "program": "our DFT code", "known_error": "In our tests on 74 crystals, 83 quadrupole couplings of various elements lay typically 10% from the measured ones, and within 25% four times in five, though small ones can be far off."}, "notes": ["The gradients are for atoms at rest. Vzz is the tensor's principal value of largest size. A coupling is the size of eQVzz/h, for the isotope's tabulated quadrupole moment Q (Stone, IAEA, INDC(NDS)-0833, 2021). A site's number counts its element's sites in the structure's order."], "caution": "Some of these results are doubtful; see the notes after them.", "structure": {"cell": {"a": 3.523, "c": 13.948}, "sites": [["Nb", "1a", 0, 0, 0], ["Ni", "1c", 0.5, 0.5, 0], ["Ni", "1d", 0.5, 0.5, 0.5], ["Ni", "2h", 0.5, 0.5, 0.2551], ["Ni", "4i", 0, 0.5, 0.1329], ["Ni", "4i", 0, 0.5, 0.3775], ["Si", "1b", 0, 0, 0.5], ["Si", "2g", 0, 0, 0.2583]], "relaxed_in": "r²SCAN", "starting_structure": "a guess, made by putting other elements into a known structure and scaling its cell"}, "values": {"sites": {"Nb": {"Vzz_1e21_V_per_m2": 2.78, "asymmetry": 0.0, "Vzz_axis": "along c", "isotope": "93Nb", "quadrupole_coupling_size_MHz": 21.5, "highest_NQR_line_MHz": 3.59}, "Ni1": {"Vzz_1e21_V_per_m2": -4.03, "asymmetry": 0.0, "isotope": "61Ni", "quadrupole_coupling_size_MHz": 15.8, "highest_NQR_line_MHz": 7.89}, "Ni2": {"Vzz_1e21_V_per_m2": -5.42, "asymmetry": 0.0, "isotope": "61Ni", "quadrupole_coupling_size_MHz": 21.2, "highest_NQR_line_MHz": 10.6}, "Ni3": {"Vzz_1e21_V_per_m2": -4.72, "asymmetry": 0.0, "isotope": "61Ni", "quadrupole_coupling_size_MHz": 18.5, "highest_NQR_line_MHz": 9.24}, "Ni4": {"Vzz_1e21_V_per_m2": -4.18, "asymmetry": 0.04, "isotope": "61Ni", "quadrupole_coupling_size_MHz": 16.4, "highest_NQR_line_MHz": 8.19}, "Ni5": {"Vzz_1e21_V_per_m2": -4.95, "asymmetry": 0.14, "isotope": "61Ni", "quadrupole_coupling_size_MHz": 19.4, "highest_NQR_line_MHz": 9.73}, "Si1": {"Vzz_1e21_V_per_m2": 0.04}, "Si2": {"Vzz_1e21_V_per_m2": 0.15, "asymmetry": 0.0}}}, "ground_state": {"method": "r²SCAN", "program": "our DFT code", "energy_above_hull_meV_per_atom": 15, "magnetic_order": "none"}, "notes_on_the_results": {"notes": ["By Löwdin's projections, Nb's d orbitals hold 4.45 electrons, and dxy + dx²−y² − (dxz + dyz)/2 − dz² is +0.13, with z along the axis of Vzz. These counts move charge from anions to cations, so they compare only between sites with like neighbours, and to about 0.03 electron. A positive imbalance makes Vzz more positive, but uneven p orbitals, which aren't counted, often outweigh it.", "The gradient at Ni1, Ni2, Ni3, Ni4 and Ni5 is less sure than the known error says. In our repeats of gradients over 0.3 × 10²¹ V/m² that passed our other checks, our DFT code's and VASP's sizes differed by over a quarter at 17 of 48 sites of Ni and 12 of 44 of Ir, against 4% of all others.", "At Ni1, Ni2, Ni3, Ni4, Ni5, Si1 and Si2, a coarser mesh of k-points may change the gradient by up to a quarter, or by 0.04 × 10²¹ V/m² where it is small.", "At Si1 the asymmetry comes out as 0.00. Only Vzz is given as a value, and it shows only that the gradient is near zero, since in a metal so small a one may be mostly the k-mesh's noise."]}, "run_times": {"this_property": ["Our DFT code, r²SCAN single point with electric field gradients (16 atoms, 1,014 k-points): 19 s on 16 vCPUs (AMD EPYC).", "Our DFT code, r²SCAN single point with electric field gradients (16 atoms, 512 k-points): 95 s on 4 vCPUs (Intel Xeon).", "Our DFT code, r²SCAN single point (16 atoms, 1,200 k-points): 51 s on 16 vCPUs (Intel Xeon).", "Together these used 25 vCPU-minutes."]}}